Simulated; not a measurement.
{"formula": "SrMgNi(PO4)2", "space_group": "P-1", "property": "orbital make-up of the electronic states", "method": {"name": "r²SCAN+U (U = 2.4 eV on Ni), with Löwdin's projections of the states", "program": "our DFT code", "known_error": "In our tests on eleven compounds of Cr to Ni, VASP's U, which acts on other orbitals than our DFT code's, gave the d states 1 to 9 points more of the valence edge, in one made the lowest empty state another band's, and moved the d states' centre up by up to 0.4 eV and the anion's p down by up to 0.6 in the five where those were compared, while another choice of orbitals often changes a share by 10 to 60% of itself."}, "notes": ["Our DFT code projects the states on free atoms' orbitals, made orthogonal by Löwdin's method, and our own script averages over energy, so counts and shares are approximate.", "A shell's centre is the mean energy of the middle 80% of its filled states, over all its element's atoms, and its marks are the means around their 10% and 90% points. Its count includes its share of the bonds, so a formally empty shell has one too.", "What a shell has below the lowest energy that is counted, as in the 2s bands of N, O and F, is left out, so its count can be short.", "Energies are from the valence-band top, and states are counted down to −12 eV. A shell may have gaps between its marks, so its centre is a mean and needn't be a level. Weight in a distant band can pull a mark far out, and the centre too.", "The U lowers the filled states of the shell that it acts on and raises the empty ones, so these figures depend on its size.", "The shares of the highest filled and the lowest empty state are means over any states that are degenerate with them. Those within 0.3 eV can differ, since a flatter band nearby can outweigh that state.", "The rest of the states lies in shells that aren't named, such as most elements' outer s, or in no orbital, as between the atoms. Most metals' empty p shells aren't projected on, so their neighbours' counts and shares take in part of that weight.", "The empty d shell of Sr is projected on for the shares, and not for the counts.", "The d shell of Sr is wide enough to take in part of the neighbours' states, so its weight in the filled states can be too high.", "The remaining notes are on the crystal's structure and ground state.", "In our tests on oxides of divalent Mn or Ni, the gap in r²SCAN with a U was mostly too narrow, by up to 1.8 eV.", "r²SCAN+U can choose the wrong magnetic order, or give one to a crystal that really has none."], "values": {"filled_shells": {"Ni 3d": {"electrons_per_atom": 8.2, "centre_eV": -2.35, "lower_mark_eV": -5.1, "upper_mark_eV": -0.6}, "P 3p": {"electrons_per_atom": 1.0, "centre_eV": -5.26, "lower_mark_eV": -6.3, "upper_mark_eV": -2.8}, "O 2p": {"electrons_per_atom": 5.1, "centre_eV": -3.01, "lower_mark_eV": -6.3, "upper_mark_eV": -0.6}}, "shares_within_0.3_eV_of_the_valence_band_top_percent": {"O 2p": 78, "Ni 3d": 20, "Sr 4d": 1, "the rest": 2}, "shares_within_0.3_eV_of_the_conduction_band_bottom_percent": {"Ni 3d": 86, "O 2p": 9, "P 3p": 1, "the rest": 4}, "shares_of_the_highest_filled_state_percent": {"O 2p": 76, "Ni 3d": 21, "Sr 4d": 1, "the rest": 2}, "shares_of_the_lowest_empty_state_percent": {"Ni 3d": 84, "O 2p": 9, "P 3p": 1, "the rest": 6}}, "structure": {"cell": {"a": 5.466, "b": 6.763, "c": 9.187, "alpha": 110.67, "beta": 101.03, "gamma": 98.06}, "sites": [["Sr", "2i", 0.2424, 0.1989, 0.4434], ["Mg", "2i", 0.4924, 0.401, 0.1565], ["Ni", "2i", 0.1414, 0.8549, 0.0596], ["P", "2i", 0.1073, 0.5723, 0.2588], ["P", "2i", 0.3449, 0.0277, 0.804], ["O", "2i", 0.1171, 0.4067, 0.0935], ["O", "2i", 0.1195, 0.9539, 0.8676], ["O", "2i", 0.1488, 0.4801, 0.7019], ["O", "2i", 0.1554, 0.8019, 0.2618], ["O", "2i", 0.2477, 0.0026, 0.6315], ["O", "2i", 0.337, 0.547, 0.3737], ["O", "2i", 0.4553, 0.1158, 0.1887], ["O", "2i", 0.5041, 0.7384, 0.0778]], "relaxed_in": "r²SCAN+U (U = 2.4 eV on Ni)", "starting_structure": "a calculated one from the Materials Project"}, "ground_state": {"method": "r²SCAN+U", "program": "our DFT code", "energy_above_hull_meV_per_atom": 0, "magnetic_order": "antiferromagnetic"}, "run_times": {"this_property": ["Our DFT code, r²SCAN+U single point with density of states, 2 runs (52 atoms, 36 k-points, 336-point k-mesh for the density of states, spin-polarised): 4.9 to 5.0 min each on 16 vCPUs (AMD EPYC).", "Of these, the runs added for the analysis of the shells (methods run: r²SCAN+U) used 78 vCPU-minutes.", "Of these, the runs added for the analysis of the band edges (methods run: r²SCAN+U) used 80 vCPU-minutes.", "A calculation may also rest on runs that weren't added for it."]}}